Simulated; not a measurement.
{"formula": "ScHfCu2", "space_group": "Fm-3m", "property": "plasma frequency and Fermi velocity", "method": {"name": "r²SCAN", "program": "The DFT code and BoltzTraP2 26.3.1", "known_error": "In our tests on 28 metals, its plasma frequencies missed the measured ones by 13% in the median and were mostly too high, most of all in the magnets Fe and FeSn, at 1.7 and 2.6 times the measured."}, "notes": ["BoltzTraP2 interpolated the bands from 256 irreducible k-points. The sums over the Fermi surface are at 300 K, without spin–orbit coupling. The plasma frequency is Drude's, unscreened. All electrons are taken to have one mean free path λ, which isn't calculated. Correlations that make electrons heavier are left out."], "values": {"plasma_frequency_eV": 4.56, "rms_fermi_velocity_1e5_m_per_s": 4.07, "resistivity_times_mean_free_path_1e-16_ohm_m2": 10.3}, "structure": {"cell": {"a": 6.454}, "sites": [["Sc", "4a", 0, 0, 0], ["Hf", "4b", 0.5, 0.5, 0.5], ["Cu", "8c", 0.25, 0.25, 0.25]], "relaxed_in": "r²SCAN", "starting_structure": "a calculated one from the Alexandria database"}, "ground_state": {"method": "r²SCAN", "program": "dft", "energy_above_hull_meV_per_atom": 61, "magnetic_order": "none"}, "notes_on_the_results": {"notes": ["On their own k-mesh, these sums have 0.81 states per eV and atom at the Fermi level."]}, "run_times": {"this_property": ["r²SCAN single point with band energies, 5 runs (4 atoms, 9×9×9 k-mesh): from 5 s (bands at 47 k-points) to 13 s (bands at 256 k-points) on 4 vCPUs (AMD EPYC), summing to 49 s.", "BoltzTraP2, band interpolation and Boltzmann transport, 3 runs (4 atoms, 4 bands): from 10 s (120 irreducible k-points) to 12 s (256 irreducible k-points) on 4 vCPUs (Intel Xeon), summing to 34 s.", "Together these used 5.5 vCPU-minutes."]}}